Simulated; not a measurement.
{"material": "amorphous Al₄₇Si₂₉P₁₅Li₉ oxide", "nominal_atomic_percent": {"Al": 17.38, "Li": 3.33, "O": 63.03, "P": 5.55, "Si": 10.72}, "how_its_cells_were_made": "The learned potential PET-MAD-S 1.6 cooled 6 melts of about 100 atoms (starting temperature 4000 to 4400 K) at 110 to 120 K/ps, with its pressure corrected to DFT's, to 45% of their starting temperature, and then to 300 K in a few ps. VASP, in r²SCAN+rVV10 without spin, then relaxed each glass's atoms and volume at 0 K. Springs kept the hot anions from pairing. So fast a quench leaves more disorder than a real glass has, and the composition may really crystallise or unmix.", "cell": "Number 5 of 6. One cell's values scatter about the glass's.", "atoms_in_the_cell": {"Al": 17, "Li": 3, "O": 64, "P": 6, "Si": 11}, "structure": {"method": "A learned potential's quench, last relaxed in r²SCAN+rVV10 by our DFT code.", "cubic_cell_side_angstrom": 10.839, "positions_angstrom": {"Al": [[0.97, 8.87, 1.93], [10.59, 8.63, 9.47], [9.48, 5.67, 4.89], [1.42, 10.58, 4.57], [2.93, 7.73, 3.48], [10.83, 4.86, 7.35], [7.45, 4.31, 8.83], [4.49, 10.51, 3.53], [3.29, 5.06, 7.91], [3.27, 9.88, 9.31], [8.99, 7.51, 2.62], [4.31, 4.61, 4.84], [7.84, 0.87, 10.4], [7.88, 8.25, 5.57], [5.58, 7.02, 9.38], [1.76, 6.19, 6.01], [7.54, 0.47, 4.51]], "Li": [[6.02, 0.69, 1.64], [6.53, 1.4, 7.23], [10.13, 2.24, 3.44]], "O": [[8.86, 0.7, 3.23], [6.09, 0.22, 3.57], [0.54, 1.45, 10.21], [1.67, 5.14, 2.03], [8.94, 0.13, 0.75], [7.51, 2.0, 5.36], [3.19, 0.43, 4.65], [4.83, 1.5, 6.26], [8.54, 7.5, 7.06], [7.03, 3.42, 7.44], [10.82, 6.0, 5.98], [0.5, 1.24, 4.87], [1.87, 9.26, 3.47], [3.22, 5.12, 6.09], [10.82, 7.38, 2.37], [4.78, 10.59, 8.92], [4.47, 6.13, 8.48], [3.47, 8.26, 9.95], [1.98, 6.15, 10.47], [6.4, 7.09, 2.76], [7.18, 6.15, 8.72], [8.82, 7.23, 4.36], [0.1, 3.37, 6.52], [5.93, 4.25, 5.13], [3.62, 4.3, 0.46], [5.89, 3.78, 10.0], [1.7, 6.55, 4.13], [6.26, 7.61, 5.37], [0.88, 8.49, 0.05], [7.17, 0.19, 8.73], [2.46, 9.88, 7.78], [1.05, 3.73, 10.76], [8.36, 6.56, 1.35], [2.37, 1.93, 6.48], [4.44, 8.7, 3.73], [9.27, 7.47, 9.46], [2.57, 10.66, 10.67], [9.3, 5.3, 8.17], [3.53, 3.54, 8.74], [8.46, 4.5, 5.51], [8.98, 1.77, 9.36], [2.57, 7.8, 1.67], [0.83, 9.67, 5.95], [6.61, 4.6, 1.64], [0.64, 8.2, 8.02], [7.98, 9.93, 5.44], [10.06, 10.21, 9.3], [6.27, 8.62, 9.01], [5.84, 6.7, 0.22], [8.24, 4.18, 10.37], [8.6, 9.19, 2.44], [1.99, 1.88, 1.33], [3.6, 2.95, 4.52], [6.43, 10.39, 0.04], [7.08, 2.04, 0.72], [4.24, 1.88, 10.75], [10.32, 5.08, 3.47], [4.24, 6.28, 3.95], [0.18, 1.07, 7.62], [10.81, 10.31, 2.23], [4.0, 0.28, 1.98], [2.42, 7.81, 6.33], [10.43, 2.48, 1.58], [1.55, 5.47, 7.8]], "P": [[9.27, 10.54, 2.14], [8.6, 6.7, 8.34], [3.59, 1.78, 5.52], [0.68, 2.36, 0.6], [6.14, 10.1, 9.39], [1.58, 8.89, 7.03]], "Si": [[2.34, 7.65, 0.05], [0.71, 1.91, 6.36], [10.29, 0.93, 9.06], [3.23, 0.94, 0.75], [2.11, 4.82, 0.52], [0.68, 5.97, 2.97], [7.05, 3.61, 0.43], [5.47, 7.39, 4.03], [4.29, 3.37, 10.11], [6.79, 6.24, 1.41], [7.21, 3.53, 5.8]]}}, "density": {"method": "The volume that VASP's r²SCAN+rVV10 gave after the learned potential's quench.", "known_error": "It was 4% from the measured density (root mean square) in 45 oxide glasses and dense films.", "g_per_cm3": 2.61}, "thermal_conductivity": {"method": "Calculated by the harmonic theory of Allen and Feldman, in r²SCAN+rVV10 without spin, by our plane-wave PAW DFT code. That relaxed the cell's atoms again at its volume, to 0.003 eV/Å, and found its force constants by perturbation theory, at 500 eV and Γ. They were interpolated to 4×4×4 wavevectors, with the long-ranged forces of the Born charges. A mode's diffusivity sums its couplings to the others by the heat flux, and we gave that sum's delta function a Gaussian's standard deviation of 1.5 meV, which is four spacings of the lower half of the modes. The modes have Bose–Einstein statistics, and the structure is frozen at every temperature. Anharmonicity, the long free paths of sound waves, any electrons' heat and a film's interfaces are left out.", "known_error": "It usually reads low, and it failed its check on films. For about 55 bulk oxide glasses at room temperature, it gave a median 0.8 of the measured value, and 0.65 to 1.1 for eight in ten. About a quarter of those were measured as diffusivities, which we multiplied by our own heat capacities. For 19 oxide and nitride films the median was 0.8 too, but that range was 0.5 to 1.6, and it predicted the changes between one laboratory's films no better than assuming none. In–Zn and In–Ga–Zn oxides read 0.45 to 0.75, and no oxide of Hf or Zr could be checked. Other temperatures are nearly unchecked, and the cold values can be much lower still, as Si₃N₄'s was at 100 K.", "at_300_k_w_per_m_k": 0.972, "along_x_y_and_z_at_300_k_w_per_m_k": [0.965, 1.08, 0.869], "by_temperature_w_per_m_k": {"100 K": 0.459, "150 K": 0.658, "200 K": 0.799, "250 K": 0.899, "300 K": 0.972, "400 K": 1.07, "500 K": 1.13, "600 K": 1.17}}, "dielectric_response": {"method": "Perturbation theory in r²SCAN+rVV10 by our DFT code, on a shifted 2×2×2 mesh, with the ions' part from the harmonic modes at Γ. One soft mode can dominate that part in a cell.", "known_error": "These weren't themselves checked against measurements. In 356 oxide cells both constants were a median 2% above those of a method in VASP, whose static constant erred by about 25% against measured oxides. That one was 1.6 to 1.8 times too high for five of nine films with much La or Zr, and only 0.4 to 0.6 of the four highest measured constants, those of Nb₂O₅, SrTa₂O₆, LaLuO₃ and a bismuth borate.", "electronic_dielectric_constant": 2.41, "static_dielectric_constant": 5.91, "mean_born_charges_e": {"Al": 2.75, "Li": 1.12, "O": -1.65, "P": 3.41, "Si": 3.16}}, "run_times": ["r²SCAN+rVV10 relaxation, perturbation theory with a field and Allen–Feldman sums in our DFT code (101 atoms): 446 s on 16 vCPUs (AMD EPYC)."]}